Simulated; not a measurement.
{"formula": "C12H16Br2N2Na2O7S2", "space_group": "C2", "property": "lattice thermal conductivity", "of": {"temperature_K": 600}, "method": {"name": "the phonons' Boltzmann equation by relaxation times, with three-phonon and isotope scattering, and wave-like tunnelling between branches, on forces from r²SCAN+rVV10", "program": "The DFT code and phono3py 4.13, with our own scripts for the force constants", "known_error": "In our tests near 300 K, some in PBEsol, crystals that were too anharmonic for this method or had imaginary modes came out at 0.3 to 4 times the measured value."}, "notes": ["Hydrogen's zero-point motion is large, and its effect on the force constants is left out. An element's sites are numbered in the order in which the structure lists them.", "Wavevectors q are in the reciprocal axes of the conventional cell.", "The remaining notes are on the crystal's structure and ground state.", "The gap in r²SCAN+rVV10 is typically 20 to 30% too narrow, by our tests."], "caution": "Some of these results are doubtful; see the notes after them.", "structure": {"cell": {"a": 10.14, "b": 6.647, "c": 14.573, "beta": 106.31}, "sites": [["Na", "4c", 0.1326, 0.0007, 0.9574], ["C", "4c", 0.0638, 0.1669, 0.3117], ["C", "4c", 0.0651, 0.073, 0.3969], ["C", "4c", 0.1849, 0.1796, 0.2848], ["C", "4c", 0.1932, 0.5042, 0.5734], ["C", "4c", 0.1926, 0.6, 0.6583], ["C", "4c", 0.1867, -0.0088, 0.4545], ["O", "2a", 0, 0.7383, 0], ["O", "4c", 0.0951, 0.1418, 0.1002], ["O", "4c", 0.1907, 0.334, 0.9203], ["O", "4c", 0.1851, 0.8179, 0.8322], ["N", "4c", 0.0789, 0.4768, 0.1583], ["H", "4c", 0.0337, 0.6457, 0.054], ["H", "4c", 0.0311, 0.227, 0.7344], ["H", "4c", -0.0299, 0.0618, 0.4167], ["H", "4c", 0.0998, 0.4382, 0.5284], ["H", "4c", 0.0994, 0.6127, 0.6806], ["H", "4c", 0.103, 0.4017, 0.8897], ["H", "4c", 0.1889, 0.9157, 0.5208], ["H", "4c", 0.2431, 0.3435, 0.8743], ["S", "4c", 0.1746, 0.2839, 0.1709], ["Br", "4c", 0.1598, 0.6704, 0.2537]], "relaxed_in": "r²SCAN+rVV10", "starting_structure": "a measured one from the Crystallography Open Database"}, "values": {"conductivity_W_per_m_K": null}, "ground_state": {"method": "r²SCAN+rVV10", "program": "dft", "energy_above_hull_meV_per_atom": 292, "magnetic_order": "none"}, "notes_on_the_results": {"notes": ["The conductivity isn't settled, since the fitted force constants give imaginary phonons, among them one of 16i cm⁻¹ at q = (1, 0, 1/2) (in the Brillouin zone of C2), with 79% of its kinetic energy on C (36% on C4 and 20% on C5) and 18% on H, so the crystal may be unstable at 0 K in this method, though the error from the fit or the k-points can be as large in a soft mode.", "With the imaginary modes simply left out, phono3py gives 1.6 W/(m K) at 600 K, as a mean over directions, with principal values from 0.72 to 2.6. That is by relaxation times and tunnelling, and without four-phonon scattering. It may be far off, and counts as no value. In our test in DFT, five real crystals with modes of up to 110i cm⁻¹ came out at 0.3 to 1.9 times their measured conductivities.", "Its harmonic spectrum, by frozen waves, leaves it unsettled whether any mode is imaginary. The lowest came out at 23i cm⁻¹ at the zone-boundary point q = (1, 0, 0).", "The remaining notes are on the crystal's structure and ground state.", "Its volume ends 8% smaller than in the measured structure from which it began. The calculation leaves out thermal and zero-point expansion."]}, "run_times": {"this_property": ["Drawing of randomly displaced supercells: 12 s on 4 vCPUs (Intel Xeon).", "r²SCAN+rVV10 single point, 146 runs: from 6 s (129 atoms, 2 k-points) to 47 s (129 atoms, 2×2×2 k-mesh) on 16 vCPUs, summing to 31 min.", "r²SCAN DFPT permittivity and Born charges with their ground state (43 atoms, 24 k-points, further k-points of its own for the field's response): 26 s on 16 vCPUs (AMD EPYC).", "phono3py, harmonic phonons, after a fit of force constants to given forces (43 atoms, 90 q-points): 68 min on 16 vCPUs (Intel Xeon).", "phono3py, phonon Boltzmann transport by relaxation times with three-phonon scattering, after a fit of force constants to given forces (43 atoms, 90 q-points): 73 min on 16 vCPUs (AMD EPYC).", "Together these used 46 vCPU-hours."]}}